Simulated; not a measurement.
{"property": "binding energies and charge levels of a defect pair", "host": "3C-SiC", "formula": "SiC", "space_group": "F-43m", "defect": "a vacancy of Si next to an interstitial H", "symbol": "v_Si–H_i", "method": "The defects' values and the gaps are calculated by DFT, and not measured. The main ones are the hybrid HSE06's, with r²SCAN's beside them where those were obtained. The program is the DFT code (and for some runs version 0.2.0), a plane-wave PAW code, at 420 eV, with one mean-value k-point in each supercell. In every functional the cell is held at r²SCAN's lattice, and the host's sites and the distances between them are r²SCAN's. At each charge r²SCAN relaxed many starts in the small cell (sites, bonds made or broken, spins and random moves), and the best of those in the main cell. HSE06 then relaxed the best few at the charges that might be stable, with further starts where a carrier might settle on one atom. In the main cell the lowest states' energies add r²SCAN's change from that k-point to a 2×2×2 mesh. Charged cells have Kumagai and Oba's correction (Phys. Rev. B 89, 195205), by our own code, with the static permittivity. Band edges are the perfect crystal's in the same functional, a hybrid's from a coarse mesh plus r²SCAN's change to a fine one, and they aren't shifted to the measured gap. As a check of the size, r²SCAN's lowest structures were relaxed again in the large cell. There is no spin–orbit coupling, dispersion term or vibrational energy. Each run's spin is collinear and fixed. Open shells with no net spin were tried only on dangling bonds in a covalent crystal, or where some moments had turned over by themselves. Holes on separate anions were mostly tried only with parallel spins, so their net spin is undecided.", "known_error": "Against 60 measured levels of pairs, most of them in Si and none a deep one in an oxide, this method's HSE06 missed by 0.09 eV on average and by at most 0.42, so close levels or spins may be in the wrong order, and 14 of the 60 came out metastable or at or beyond a band's edge. Against 18 measured binding energies HSE06 missed by 0.21 eV on average and by at most 0.74, nearly always binding too strongly. Other functionals' values weren't checked against measurements. Levels in wide-gap oxides and nitrides are probably less sure, since they move with the share of exact exchange. The large cell moved about 95% of r²SCAN's levels and bindings by 0.09 eV or less, though it tends to move a layered host's further. Searching 61 defects again, with three times the random moves, found a lower state in HSE06 for 5 of them, by 0.2 to 0.5 eV, and at 7 of 183 stable charges.", "definitions": "The two parts are nearest neighbours of their kinds of site, and an interstitial lies beside its partner or on an atom beside it. A binding energy is the separate parts' energy less the pair's, so it's positive where they attract. At a fixed charge the parts share it in the cheapest way that their counted states allow, which may leave a hole (h⁺) or an electron (e⁻) to the crystal. At a given Fermi level each has its own stable charge, and electrons come and go at that level. A neutral defect is the lowest of its neutral state and its charged ones with their carriers given to the crystal, at the band's edge or self-trapped. Each charge has the lowest sites, shape and spin that were found for it, so a level may join states on unlike sites. Levels are thermodynamic. Stable charges, structures and unlabelled values are HSE06's. A level at or just beyond an edge is of a localised state, and may lie inside the real gap, above all where HSE06's is too narrow. Another functional's values are for the same charges, from its own valence band, and may lie outside its own gap. They're left out where no such state was obtained in it, or its lowest isn't counted. A state isn't counted if a carrier has over 30% of its weight spread on the far half of the atoms, so shallow, hydrogen-like levels are missing, and such a donor or acceptor shows as charged across the gap. Nor is one in which the host breaks down at an extreme charge, by joining its anions with more holes than the parts bring or by further atoms leaving their sites, though most that have a milder charge's shape do count, as do most pairs with v_O at +2. Such states weren't searched in full. A state's energy is its cell's less the perfect cell's, with its electrons exchanged at the valence band's top and no reservoir for its atoms. Its nearest atoms are in Å from its middle. An atom's moment is the spin in its share of the cell, which can be a neighbour's dangling bond's. A small v is a vacancy.", "notes_with_values_in_HSE06_unless_they_name_another_method": ["Some of these results are doubtful; see the notes after them."], "band_gap_eV": {"HSE06": 2.23, "r2SCAN": 1.71}, "binding_energies": {"at_fixed_charge": [{"reaction": "v_Si(0) + H_i(+1) → v_Si–H_i(+1)", "binding_eV": {"HSE06": 2.63, "r2SCAN": 2.81, "r2SCAN_in_the_large_cell": 2.85}}, {"reaction": "v_Si(-1) + H_i(+1) → v_Si–H_i(0)", "binding_eV": {"HSE06": 3.98, "r2SCAN": 3.9, "r2SCAN_in_the_large_cell": 3.9}}, {"reaction": "v_Si(0) + H_i(-1) → v_Si–H_i(-1)", "binding_eV": {"HSE06": 4.54, "r2SCAN": 4.38, "r2SCAN_in_the_large_cell": 4.39}}], "by_fermi_level_in_HSE06": [{"fermi_level": "the valence band's top", "reaction": "v_Si(+1) + H_i(+1) + e⁻ → v_Si–H_i(+1)", "binding_eV": {"HSE06": 2.56}}, {"fermi_level": "mid-gap", "reaction": "v_Si(0) + H_i(+1) + e⁻ → v_Si–H_i(0)", "binding_eV": {"HSE06": 3.71}}, {"fermi_level": "the conduction band's bottom", "reaction": "v_Si(-1) + H_i(-1) → v_Si–H_i(-1) + e⁻", "binding_eV": {"HSE06": 3.7}}], "between_neutral_defects_in_HSE06": {"binding_eV": {"HSE06": 4.82}, "with_their_carriers_in_the_crystal": ["H_i(+1)"]}}, "stable_charges_in_HSE06": [1, 0, -1], "charge_transition_levels": [{"transition": "(+1/0)", "above_valence_band_eV": {"HSE06": 0.03, "r2SCAN": -0.11, "r2SCAN_in_the_large_cell": -0.07}, "below_conduction_band_in_HSE06_eV": 2.19}, {"transition": "(0/-1)", "above_valence_band_eV": {"HSE06": 1.54, "r2SCAN": 1.12, "r2SCAN_in_the_large_cell": 1.11}, "below_conduction_band_in_HSE06_eV": 0.69}], "parts_alone": {"v_Si": {"stable_charges_in_HSE06": [1, 0, -1], "charge_transition_levels": [{"transition": "(+1/0)", "above_valence_band_eV": {"HSE06": 0.07, "r2SCAN": -0.09, "r2SCAN_in_the_large_cell": -0.05}, "below_conduction_band_in_HSE06_eV": 2.16}, {"transition": "(0/-1)", "above_valence_band_eV": {"HSE06": 1.39, "r2SCAN": 0.99, "r2SCAN_in_the_large_cell": 0.99}, "below_conduction_band_in_HSE06_eV": 0.84}]}, "H_i": {"stable_charges_in_HSE06": [1, -1], "charge_transition_levels": [{"transition": "(+1/-1)", "above_valence_band_eV": {"HSE06": 1.74, "r2SCAN": 1.29, "r2SCAN_in_the_large_cell": 1.29}, "below_conduction_band_in_HSE06_eV": 0.49}], "levels_of_metastable_charges_between": [{"transition": "(0/-1)", "above_valence_band_eV": {"HSE06": 1.11, "r2SCAN": 0.77}, "below_conduction_band_in_HSE06_eV": 1.12}]}}, "states": [{"method": "HSE06, with r²SCAN's change to the finer mesh in its energy", "charge": 1, "stable_for_fermi_levels_eV": [0.0, 0.03], "net_spin_μB": 0, "structure": "One H lies between the sites, with 1 C at 1.10 Å. A 4-fold site of Si is empty, 0.88 Å from the H. Its largest moments, in μB, are 0.65 on C and -0.62 on C. With opposed moments it may be a broken-symmetry stand-in, in which case the true spin state and the gaps to other spins may differ.", "energy_eV": {"HSE06": 626.485}, "of_which_Kumagai_Oba_correction_eV": 0.047, "nearest_atoms": ["H 0.25 0.26 0.26", "C 0.90 0.88 0.88", "C -1.46 -1.47 0.94", "C -1.47 0.95 -1.47", "C 1.03 -1.54 -1.54", "Si -0.25 1.93 1.94", "Si 1.94 1.94 -0.25", "Si 1.94 -0.25 1.94"], "next_state_found": {"method": "HSE06, with r²SCAN's change to the finer mesh in its energy", "higher_by_eV": {"HSE06": 0.12}, "net_spin_μB": 2, "structure": "One H lies between the sites, with 1 C at 1.10 Å. A 4-fold site of Si is empty, 0.86 Å from the H. Its largest moments, in μB, are 0.70 on C and 0.69 on C."}}, {"method": "HSE06, with r²SCAN's change to the finer mesh in its energy", "charge": 0, "stable_for_fermi_levels_eV": [0.03, 1.54], "net_spin_μB": 1, "structure": "One H lies between the sites, with 1 C at 1.10 Å. A 4-fold site of Si is empty, 0.88 Å from the H. Its largest moments, in μB, are 0.70 on C, 0.70 on C and -0.67 on C. With opposed moments it may be a broken-symmetry stand-in, in which case the true spin state and the gaps to other spins may differ.", "energy_eV": {"HSE06": 626.52}, "of_which_Kumagai_Oba_correction_eV": 0, "nearest_atoms": ["H 0.25 0.25 0.26", "C 0.89 0.89 0.89", "C 0.95 -1.47 -1.47", "C -1.46 0.96 -1.48", "C -1.47 -1.48 0.96", "Si -0.25 1.94 1.94", "Si 1.94 -0.25 1.94", "Si 1.94 1.94 -0.25"], "next_state_found": {"method": "HSE06, with r²SCAN's change to the finer mesh in its energy", "higher_by_eV": {"HSE06": 0.13}, "net_spin_μB": 3, "structure": "One H lies between the sites, with 1 C at 1.10 Å. A 4-fold site of Si is empty, 0.86 Å from the H. Its largest moments, in μB, are 0.73 on C, 0.73 on C, 0.73 on C and 0.10 on H."}}, {"method": "HSE06, with r²SCAN's change to the finer mesh in its energy", "charge": -1, "stable_for_fermi_levels_eV": [1.54, 2.23], "net_spin_μB": 2, "structure": "One H lies between the sites, with 1 C at 1.09 Å. A 4-fold site of Si is empty, 0.91 Å from the H. Its largest moments, in μB, are 0.52 on C, 0.52 on C and 0.52 on C.", "energy_eV": {"HSE06": 628.055}, "of_which_Kumagai_Oba_correction_eV": 0.238, "nearest_atoms": ["H -0.26 -0.26 0.26", "C -0.89 -0.89 0.89", "C -0.91 1.45 -1.45", "C 1.45 -0.91 -1.45", "C 1.45 1.45 0.91", "Si -1.93 0.26 1.93", "Si -1.93 -1.93 -0.26", "Si 0.26 -1.93 1.93"], "next_state_found": {"method": "HSE06, with r²SCAN's change to the finer mesh in its energy", "higher_by_eV": {"HSE06": 0.11}, "net_spin_μB": 0, "structure": "One H lies between the sites, with 1 C at 1.10 Å. A 4-fold site of Si is empty, 0.90 Å from the H. Its largest moments, in μB, are 0.68 on C and -0.66 on C. With opposed moments it may be a broken-symmetry stand-in, in which case the true spin state and the gaps to other spins may differ."}}, {"method": "HSE06, with r²SCAN's change to the finer mesh in its energy", "charge": -2, "stable_for_fermi_levels_eV": null, "net_spin_μB": 1, "structure": "One H lies between the sites, with 1 C at 1.10 Å. A 4-fold site of Si is empty, 0.90 Å from the H. Its largest moments, in μB, are 0.66 on C.", "energy_eV": {"HSE06": 630.46}, "of_which_Kumagai_Oba_correction_eV": 0.774}], "search": {"charges_tried": [-3, -2, -1, 0, 1, 2, 3], "r2SCAN_relaxations_in_the_small_cell": 309, "r2SCAN_relaxations_in_the_main_cell": 33, "HSE06_relaxations": 8}, "host_crystal": {"lattice": "relaxed in r²SCAN", "primitive_cell_Å": ["2.1781 -2.1781 0.0000", "-2.1781 0.0000 -2.1781", "2.1781 2.1781 0.0000"], "atoms_Å": ["Si 0.0000 0.0000 0.0000", "C 1.0891 -1.0891 -1.0891"], "static_permittivity_in_r2SCAN_xx_yy_zz": [9.8, 9.8, 9.8], "supercells": {"small": {"atoms": 90, "nearest_image_Å": 10.2}, "main": {"atoms": 216, "nearest_image_Å": 13.1, "matrix": [[-3, 0, 3], [-3, 0, -3], [-3, -6, -3]], "k_point": [0.23, -0.23, -0.25]}, "large": {"atoms": 512, "nearest_image_Å": 17.4}}}, "notes_on_the_results": {"notes_with_values_in_HSE06_unless_they_name_another_method": ["v_Si–H_i(+1) is metastable: in r²SCAN the same atoms are 1.29 eV lower as another defect, which isn't counted and wasn't itself searched. There: One C lies on a 4-fold site of Si, with 1 H at 1.08 Å and 3 C at 1.64 to 1.65 Å. One H lies between the sites, with 1 C at 1.08 Å. A 4-fold site of C is empty, 2.18 Å from the C and 1.10 Å from the H. Those two atoms are 1.08 Å apart.", "In r²SCAN, at some Fermi levels, the atoms of v_Si–H_i are lower as another defect of charge +1, which isn't counted. There: One C lies on a 4-fold site of Si, with 1 H at 1.08 Å and 3 C at 1.64 to 1.65 Å. One H lies between the sites, with 1 C at 1.08 Å. A 4-fold site of C is empty, 2.18 Å from the C and 1.10 Å from the H. Those two atoms are 1.08 Å apart.", "v_Si(+1) is metastable: in r²SCAN the same atoms are 2.13 eV lower as another defect, which isn't counted and wasn't itself searched. There: One C lies 0.48 Å from a 4-fold site of Si, with 3 C at 1.58 Å. A 4-fold site of C is empty, 2.36 Å from the C. Its largest moments, in μB, are 0.57 on C.", "v_Si(0) has another spin within 0.1 eV, so its spin is undecided.", "In r²SCAN, at some Fermi levels, the atoms of v_Si are lower as another defect of charge +2, which isn't counted. There: One C lies 0.48 Å from a 4-fold site of Si, with 3 C at 1.53 Å. A 4-fold site of C is empty, 2.37 Å from the C."]}, "run_times": ["search of many r²SCAN relaxations, four at a time, in the small cell, 12 runs (89 to 91 atoms): 397 to 1,809 s each on 16 vCPUs (AMD EPYC).", "r²SCAN relaxation, in the main cell, 34 runs: 47 to 293 s each on 8 vCPUs (AMD EPYC, Intel Xeon).", "HSE06 band edges, in the primitive cell (2 atoms): 6 s on 32 vCPUs (AMD EPYC).", "r²SCAN band edges, in the primitive cell, 2 runs (2 atoms): 4 to 17 s each on 32 vCPUs (AMD EPYC).", "HSE06 relaxation, in the main cell, 9 runs: 5 to 31 s each on one H100.", "r²SCAN single point, in the main cell on 2×2×2 k-points, 16 runs: 61 to 342 s each on 16 vCPUs (AMD EPYC, Intel Xeon).", "r²SCAN single point, in the main cell, 7 runs: 79 to 368 s each on 8 vCPUs (AMD EPYC).", "r²SCAN relaxation, in the large cell, 5 runs: 6 to 13 s each on one H100."]}